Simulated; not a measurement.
{"formula": "TlGe3Br7", "space_group": "C2/m", "property": "relaxed structure and formation energy", "method": {"name": "r²SCAN+rVV10", "program": "our DFT code"}, "notes": ["The values with spin–orbit coupling rest on a further run, with no atom moved. All the others leave it out. In our tests on six compounds, our DFT code and VASP differed by 0.01 eV per atom on average in the coupling's effect on the formation energy.", "The hull is built from a list of measured and predicted phases of these elements, in the same method. Most of those were relaxed by a learned potential and then loosely by DFT, which in a few left the potential's cell as it was.", "Without spin–orbit coupling, which lowers free atoms of Tl, Pb, Bi and Po, the cohesive energy is too high.", "A label such as Ge1 counts that element's sites, in the structure's order.", "The formation energy is relative to hcp Tl, diamond Ge and solid Br₂.", "Our list of phases has no other structure of this formula, so none was compared.", "Without spin–orbit coupling, the gap in r²SCAN+rVV10 of a halide of Tl or Pb is typically about 10% too narrow."], "caution": "Some of these results are doubtful; see the notes after them.", "structure": {"cell": {"a": 9.373, "b": 10.114, "c": 6.804, "beta": 103.25}, "sites": [["Tl", "2a", 0, 0, 0], ["Ge", "2b", 0, 0.5, 0], ["Ge", "4h", 0, 0.2848, 0.5], ["Br", "2c", 0, 0, 0.5], ["Br", "4i", 0.3435, 0, 0.3034], ["Br", "8j", 0.1714, 0.3019, 0.2165]], "relaxed_in": "r²SCAN+rVV10", "before_relaxation": {"source": "a calculated one from the Alexandria database", "space_group": "C2/m", "cell": {"a": 11.852, "b": 9.585, "c": 7.012, "beta": 96.75}, "sites": [["Tl", "2a", 0, 0, 0], ["Ge", "2b", 0, 0.5, 0], ["Ge", "4h", 0, 0.2961, 0.5], ["Br", "2c", 0, 0, 0.5], ["Br", "4i", 0.3618, 0, 0.3128], ["Br", "8j", 0.1334, 0.2929, 0.2001]]}}, "values": {"formation_energy_eV_per_atom": -0.569, "energy_above_hull_meV_per_atom": 79, "cohesive_energy_eV_per_atom": 2.83, "band_gap_eV": 1.86, "gap_is_direct": false, "least_direct_gap_eV": 1.98, "density_g_per_cm3": 5.19, "volume_Å3_per_atom": 28.54, "magnetic_order": "none", "formation_energy_with_spin_orbit_eV_per_atom": -0.549, "band_gap_with_spin_orbit_eV": 1.83, "least_direct_gap_with_spin_orbit_eV": 1.95, "dimensions_of_bonding": 3, "is_polar": false, "nearest_neighbours_Å": {"Ge–Br": 2.77, "Tl–Br": 3.4}, "neighbours": {"Tl": "8 Br (4 at 3.40 and 4 at 3.60 Å) [4 more Br at 4.21 Å]", "Ge1": "6 Br (4 at 2.77 and 2 at 2.79 Å) [GeBr₆ octahedron, angles 87 to 93°]", "Ge2": "5 Br (2 at 2.78, 2 at 2.79 and 1 at 2.88 Å) [2 more Br at 3.35 Å]", "Br1": "2 Ge at 2.88 Å (180° apart) and 2 Tl at 3.40 Å", "Br2": "3 Ge at 2.79 Å and 1 Tl at 3.40 Å", "Br3": "2 Ge at 2.77 and 2.78 Å (93° apart) and 1 Tl at 3.60 Å"}, "lowest_mixture_of_other_formulas": [{"formula": "GeBr2", "space_group": "P2_1/c", "share_of_atoms": 0.545, "formation_energy_eV_per_atom": -0.563, "structure_is_from": "the Materials Project"}, {"formula": "TlGeBr3", "space_group": "P2_12_12_1", "share_of_atoms": 0.455, "formation_energy_eV_per_atom": -0.75, "structure_is_by_analogy": true}], "energy_above_that_mixture_meV_per_atom": 79}, "notes_on_the_results": {"notes": ["DFT reaches this structure both by itself and after a learned potential has taken the relaxation's first steps. No distortion of lower symmetry was looked for, except any that an order of spins or orbitals brings, so the crystal may be unstable against one.", "The crystal's relaxation moved far from the starting structure.", "Through its 8 Br, Tl shares edges with 6 Ge, and corners with 2 Tl and 6 Ge. Through its 6 Br, Ge1 shares edges with 2 Tl and 4 Ge, and corners with 2 Tl. Through its 5 Br, Ge2 shares edges with 2 Tl and 3 Ge, and corners with 2 Tl and 1 Ge (Ge–Br–Ge 180°).", "The crystal's strongest bonds, judged by their lengths, formed layers before its relaxation, and now form a three-dimensional network. A bond that joins them, Tl–Br, has shortened from 4.58 to 3.40 Å.", "No moments survive from a start with parallel spins.", "The band gap is indirect, from a point near k = (0.02, 0.78, −0.02) to the zone-boundary point k = (0.5, 0.5, 0). The least direct gap lies at the zone-boundary point k = (0.5, 0.5, 0). Here k is in the reciprocal axes of the conventional cell."], "on_the_method": {"known_error": "On compounds with a large volume per atom in our tests, it missed measured formation enthalpies by 0.06 eV per atom and volumes by 1.7% on average. Its competing phases and elements may have used any of our builds. Put on one zero, their energies agreed within 0.13 meV per atom in nine of ten, but about one magnetic run in fifty ended in another state."}}, "run_times": {"relaxation_and_ground_state": ["The learned potential PET-MAD, first guess at the structure, which DFT may not use (11 atoms): 12 s on 4 vCPUs (Intel Xeon).", "Our DFT code, r²SCAN+rVV10 single point, 3 runs (11 atoms): from 6 s (24 k-points) to 25 s (36 k-points, spin-polarised) on 4 vCPUs (Intel Xeon), summing to 50 s.", "Our DFT code, r²SCAN+rVV10 relaxation, 2 runs (11 atoms): 6 s (147 k-points, 2 steps) and 10 s (36 k-points, 7 steps) on 16 vCPUs (Intel Xeon).", "Our DFT code, r²SCAN+rVV10 relaxation, 3 runs (11 atoms): from 8 s (24 k-points, 2 steps) to 29 s (18 k-points, 8 steps) on 4 vCPUs (Intel Xeon), summing to 54 s.", "Our DFT code, r²SCAN+rVV10 single point with band energies, 2 runs (11 atoms, 36 k-points): 6 s (bands at 56 k-points) and 8 s (bands at 88 k-points) on 16 vCPUs (Intel Xeon).", "Our DFT code, r²SCAN+rVV10 single point with band energies (11 atoms, 36 k-points, bands at 24 k-points): 11 s on 4 vCPUs (Intel Xeon).", "Our DFT code, r²SCAN+rVV10+SOC single point with band energies (11 atoms, 24 k-points, bands at 11 k-points): 9 s on 16 vCPUs (Intel Xeon).", "Together these used 19 vCPU-minutes."]}}